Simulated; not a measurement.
{"formula": "RbMoO3(IO3)", "space_group": "Pna2_1", "property": "point defect", "of": {"defect": "interstitial Rb"}, "method": {"name": "r²SCAN supercell at one k-point, searched from several starting structures in PBEsol, relaxed in VASP, given its energies by single points in our DFT code, corrected for its size, and set against HSE06's band edges", "program": "VASP 6.6.1 for the supercells' structures, with our DFT code for their energies, our DFT code for the band edges and the permittivity, and pydefect 0.10.1 for the correction", "known_error": "This sort of defect wasn't checked systematically, but donors' levels deeper than 0.1 eV were 0.4 eV from measured ones on average, and anion vacancies' 0.6 eV; formation energies were 0.5 eV off for Schottky and Frenkel pairs, nearly all in halides, and a like calculation of neutral oxygen vacancies was 0.8 eV off. All those tests but the oxygen vacancies' had VASP's energies for the supercells, and not our DFT code's. The cells weren't relaxed again in our DFT code, which would usually change the energies only slightly. A capture's relaxation and emission peak are more sensitive to that."}, "notes": ["Charges from +1 to −1 were calculated, in a supercell of 72 atoms whose images lie 10.7 Å apart. There, at one mean-value k-point, away from Γ, VASP relaxed seven defect structures with PBEsol, and then, with r²SCAN, the best at each charge that the defect held. A relaxation stops, often at its first step in the second functional, once it is predicted to gain under 4 meV more in the first or 8 meV in the second, and that gain is counted. One that runs out of steps may have up to 50 meV left. The size correction (after Kumagai and Oba) uses a static permittivity of 9 to 22 by axis.", "Only its likeliest places were calculated, so a lower one may have been missed. Only the nearest neighbours are listed, so longer bonds may be left out. In such a compound of Mo, HSE06's gap may be too wide as well as too narrow, and the levels' depths err with it. The edges' error also passes into the formation energies of charged states, and of those with a shallow or localised carrier.", "The remaining notes are on the crystal's structure and ground state.", "The gap in r²SCAN is typically 20 to 30% too narrow, by our tests."], "caution": "Some of these results are doubtful; see the notes after them.", "values": {"host_band_gap_eV": 3.76, "stable_charges": [1, 0], "further_charges_may_be_stable": true, "transition_levels": [{"charges": "+1/0", "above_valence_band_eV": 2.87, "below_conduction_band_eV": 0.89, "kind": "electron localised at the defect"}], "formation_energy_with_fermi_level_at_valence_band_top_eV": {"+1": -0.21, "0": 2.66}, "formation_energy_with_fermi_level_in_mid_gap_eV": 1.67, "growth_for_these_energies": {"chemical_potentials_from_elements_at_0_K_eV": {"Rb": -3.9}, "in_equilibrium_with": ["I₂ gas at 1000 K and 1 bar", "solid Rb₂Mo₃O₁₀ from the Materials Project", "solid RbIO₃ from the Materials Project"]}, "unpaired_electrons": {"+1": 0, "0": 1}, "capture_of_a_carrier": {"charge_before": 0, "captures": "hole", "zero_phonon_line_eV": 2.87, "relaxation_energy_eV": 0.77, "mean_phonon_energy_meV": 78, "huang_rhys_factor": null, "classical_barrier_to_nonradiative_capture_eV": 1.42, "emission_peak_if_radiative_eV": 2.1, "emission_width_at_300_K_eV": 0.61}}, "structure": {"cell": {"a": 7.744, "b": 10.315, "c": 7.38}, "sites": [["Rb", "4a", 0.0198, 0.1193, 0], ["Mo", "4a", 0.0073, 0.4697, 0.2326], ["I", "4a", 0.2219, 0.7407, 0.0678], ["O", "4a", 0.0611, 0.5183, 0.9744], ["O", "4a", 0.0717, 0.1556, 0.5623], ["O", "4a", 0.1319, 0.6516, 0.6687], ["O", "4a", 0.1359, 0.6596, 0.2705], ["O", "4a", 0.2016, 0.3916, 0.2653], ["O", "4a", 0.2193, 0.39, 0.684]], "relaxed_in": "r²SCAN", "starting_structure": "a measured one from the Crystallography Open Database"}, "ground_state": {"method": "r²SCAN", "program": "our DFT code", "energy_above_hull_meV_per_atom": 0, "magnetic_order": "none"}, "notes_on_the_results": {"notes": ["Aligned by the mean electrostatic potential, HSE06's valence-band top lies 0.61 eV below r²SCAN's, and its conduction-band bottom 0.32 eV above r²SCAN's, whose gap is 2.83 eV with the supercell's settings. These values leave out spin–orbit coupling, which hardly changes the ground state's gap. Unless it is said below, a deep level stays put while those edges move, so its depth changes by that edge's shift.", "The formation energies and levels are from single points in our DFT code with r²SCAN, at the same k-point, on the structures that VASP relaxed: the perfect cell's and the defect's at a charge of +1, and also as the trapped electron distorts it. The elements' energies are our DFT code's too, as the chemical potentials are. The structures, the spins, the orbitals that decide which states count and the relaxation that follows a capture are VASP's. So are r²SCAN's own gap and band edges above, and the energy by which the perfect crystal traps a carrier, which therefore compares only roughly with the energies here.", "At the level (+1/0) the electron is localised on a single Mo (one with 6 O neighbours). Its energy is taken from the orbital that it fills, in the distorted cell with that orbital empty, since r²SCAN would spread it out, and moves with the conduction-band bottom from r²SCAN to HSE06. It isn't known whether the defect can turn negative, since no starting structure put a second electron into the first one's distortion.", "At a charge of +1, it has 6 O at 2.71 to 3.11 Å and 2 Rb at 3.13 Å, and one Rb atom has moved 1.3 Å away from it. At a charge of 0 the defect has the localised electron. 60% of its orbital is on one Mo, with 7% on another Mo nearby. The first Mo's 6 bonds to O, of 1.72 to 2.24 Å, lengthen by between 0.01 and 0.16 Å.", "By these energies the crystal can't form from I₂ and O₂ at 1000 K and 1 bar (−1.06 eV for I and −1.10 eV for O), so the growth that needs the least of those gases is taken, whether or not it is the best. From its element at 0 K, whatever else that would form, it costs 3.90 eV less.", "At a charge of 0 the defect can capture a hole from the valence-band top, which frees 2.87 eV. The atoms then move, by 3.3 amu^½ Å in mass-weighted distance, and give 0.77 eV to phonons, so the emission peaks at 2.10 eV. Of that relaxation, 0.31 eV is the correction for the cell's size, mostly for the ions' polarisation beyond it. The motion and its forces are only those within the cell. By the forces that set off that motion, the phonons' mean energy is 78 meV, and so the Huang–Rhys factor is 9.9. That makes the band 0.58 eV wide at half its height in the cold, and 0.61 eV at 300 K. The two states' parabolas cross 1.4 eV up, which is the classical barrier to capture without light. Any error in HSE06's gap passes into these energies. Stiff modes rule the phonons' mean energy, and far softer ones the atoms' motion, so that Huang–Rhys factor can't be trusted. The hole is taken from its band's edge, though by this method it first traps itself in this crystal, by 0.64 eV, which would lower the zero-phonon line by as much. In our tests in GaN, this method's emission peaks were 0.15 to 0.9 eV too low.", "By this method an electron also traps itself in the perfect crystal, by 0.61 eV, so no more than the rest of its depth binds it to the defect.", "With the Fermi level less than 0.21 eV above the valence-band top its energy is below zero, so it would form until it had pushed the Fermi level back."]}, "run_times": {"this_property": ["Our DFT code, r²SCAN single point (36 atoms, 3×3×3 k-mesh): 49 s on 4 vCPUs (Intel Xeon).", "Our DFT code, HSE06 single point with band energies (36 atoms, 3×3×3 k-mesh, bands at 2 k-points): 3.5 min on 32 vCPUs (Intel Xeon).", "Our DFT code, r²SCAN single point with band energies (36 atoms, 32 k-points, bands at 4 k-points): 21 s on 16 vCPUs (Intel Xeon).", "Our DFT code, r²SCAN DFPT Γ-point phonons, permittivity and Born charges with their ground state (36 atoms, 36 k-points, further k-points of its own for the field's response): 7.3 min on 16 vCPUs (Intel Xeon).", "pydefect, finite-size charge corrections, 14 runs: 2 to 4 s each on 4 vCPUs, summing to 32 s.", "Our DFT code, r²SCAN single point, 3 runs (1 k-point): from 22 s (72 atoms) to 25 s (73 atoms, charged cell) on 4 vCPUs (Intel Xeon), summing to 70 s.", "Our DFT code, r²SCAN single point with band energies (36 atoms, 32 k-points, bands at 12 k-points): 2.7 min on 4 vCPUs (Intel Xeon).", "Its runs, timed or not, include those on the perfect crystal, and any on an element, but not those behind its hull of competing phases."]}}